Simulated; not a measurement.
{"formula": "Na2LiIrH6", "space_group": "P-3m1", "property": "orbital make-up of the electronic states", "method": {"name": "r²SCAN, with Löwdin's projections of the states", "program": "our DFT code", "known_error": "In our tests on 61 crystals, our DFT code and VASP agreed within 0.05 eV on a centre and 1 point on a share nine times in ten, but another choice of orbitals often changes a share by 10 to 60% of itself, and typically moves a centre by 0.1 eV, or by 0.3 for an early metal's d and 0.7 for a metal's p."}, "notes": ["Our DFT code projects the states on free atoms' orbitals, made orthogonal by Löwdin's method, and our own script averages over energy, so counts and shares are approximate.", "A shell's centre is the mean energy of the middle 80% of its filled states, over all its element's atoms, and its marks are the means around their 10% and 90% points. Its count includes its share of the bonds, so a formally empty shell has one too.", "Energies are from the valence-band top, and states are counted down to −12 eV. A shell may have gaps between its marks, so its centre is a mean and needn't be a level. Weight in a distant band can pull a mark far out, and the centre too.", "The shares of the highest filled and the lowest empty state are means over any states that are degenerate with them. Those within 0.3 eV can differ, since a flatter band nearby can outweigh that state.", "These states are calculated without spin–orbit coupling, which would split Ir 5d.", "The remaining notes are on the crystal's structure and ground state.", "The gap in r²SCAN is typically 20 to 30% too narrow, by our tests.", "With spin–orbit coupling a gap in r²SCAN is usually too narrow, so it needn't be nearer the real one than the gap without."], "caution": "Some of these results are doubtful; see the notes after them.", "values": {"filled_shells": {"Ir 5d": {"electrons_per_atom": 8.2, "centre_eV": -1.11, "lower_mark_eV": -4.0, "upper_mark_eV": 0.0}, "H 1s": {"electrons_per_atom": 1.3, "centre_eV": -2.28, "lower_mark_eV": -5.1, "upper_mark_eV": -0.7}}, "shares_within_0.3_eV_of_the_valence_band_top_percent": {"Ir 5d": 93, "H 1s": 4, "the rest": 3}, "shares_within_0.3_eV_of_the_conduction_band_bottom_percent": {"H 1s": 33, "Ir 5d": 27, "the rest": 40}, "shares_of_the_highest_filled_state_percent": {"Ir 5d": 99, "the rest": 1}, "shares_of_the_lowest_empty_state_percent": {"H 1s": 32, "Ir 5d": 29, "the rest": 39}}, "structure": {"cell": {"a": 5.199, "c": 4.993}, "sites": [["Na", "2d", "1/3", "2/3", 0.357], ["Li", "1a", 0, 0, 0], ["Ir", "1b", 0, 0, 0.5], ["H", "6i", 0.1496, 0.8504, 0.6986]], "relaxed_in": "r²SCAN", "starting_structure": "a calculated one from the Alexandria database"}, "ground_state": {"method": "r²SCAN", "program": "our DFT code", "energy_above_hull_meV_per_atom": 0, "magnetic_order": "none"}, "notes_on_the_results": {"notes": ["The rest of the states lies in shells that aren't named, such as most elements' outer s, or in no orbital, as between the atoms. At the conduction-band bottom it is so large that the named shells are a poor description. Most metals' empty p shells aren't projected on, so their neighbours' counts and shares take in part of that weight."]}, "run_times": {"this_property": ["Our DFT code, r²SCAN single point with density of states (10 atoms, 180 k-points, 1,584-point k-mesh for the density of states): 5 s on 16 vCPUs (Intel Xeon)."]}}